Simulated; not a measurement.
{"formula": "Ba3AuGa", "space_group": "Fmmm", "property": "optical response and colour of a metal", "method": {"name": "r²SCAN", "program": "dft", "known_error": "In our tests on 21 metals, its reflectance near 633 nm missed the measured one by 4 percentage points in the median, but by 19 to 28 in copper, TiN and AuAl₂, and in an earlier test by 38 in VN."}, "notes": ["The spectrum is that of independent particles, without local fields or spin–orbit coupling. The free electrons' damping isn't calculated, but taken as 0.1 eV. The transitions between bands are smeared by 0.1 eV, and their lifetimes, which would smooth peaks and dips, are left out.", "A reflectance is a flat surface's at normal incidence, and the colour is that of its mirror reflection in daylight. They and ε are means over polarisations. The film is free-standing and has that mean ε, and the sunlight is AM1.5G. The sphere is far smaller than the wavelength, and a value for a range is a mean over photon energy.", "r²SCAN puts the filled d bands of Au too high, so any transitions from them begin too low, in a true metal by some tenths of an eV.", "The lowest plasmon is taken as the first energy at which ε₁ rises through zero with an ε₂ under 2, or under 5 if that zero is sharp. The strongest peak of energy loss can lie far higher. Over 8 eV ε₁ often grazes zero, so the plasmon can be many eV wide, and another zero could have counted. Its energy hasn't been tested against measurement."], "structure": {"cell": {"a": 7.553, "b": 10.201, "c": 18.8}, "sites": [["Ba", "8i", 0, 0, 0.2038], ["Ba", "16m", 0, 0.1964, 0.4065], ["Au", "8f", 0.25, 0.25, 0.25], ["Ga", "8g", 0.1691, 0, 0]], "relaxed_in": "r²SCAN", "starting_structure": "a calculated one from the Alexandria database"}, "values": {"unscreened_plasma_energy_of_free_electrons_eV": 2.61, "least_unscreened_plasma_energy_over_polarisations_eV": 1.73, "polarisation_of_plasmon_and_onset": "along a", "lowest_plasmon_eV": 8.62, "interband_onset_eV": null, "reflectance_percent": {"450 nm": 45, "550 nm": 49, "633 nm": 48, "650 nm": 48}, "permittivity_at_633_nm": {"ε1": -1.1, "ε2": 11}, "interband_ε2": {"0.5 eV": 45, "0.75 eV": 36, "1 eV": 26, "1.25 eV": 18, "1.5 eV": 16, "2 eV": 11, "3 eV": 5.6, "5 eV": 5.1}, "plasmonic_quality_−ε1/ε2_at_633_nm": 0.1, "colour_CIELAB": {"L*": 75, "a*": -2, "b*": 4, "C*": 4}, "sunlight_absorbed_by_an_opaque_piece_percent": 47, "daylight_through_a_10_nm_film_percent": 38, "width_of_hyperbolic_range_eV": 0.0, "absorption_of_a_small_sphere_in_water_um2_per_um3": {"400 to 700 nm": 31, "700 to 1350 nm": 8.2}, "mean_interband_ε2_from_800_to_2500_nm": 27}, "ground_state": {"method": "r²SCAN", "program": "dft", "energy_above_hull_meV_per_atom": 41, "magnetic_order": "none"}, "notes_on_the_results": {"notes": ["The free electrons' plasma energy is 2.61 eV (3.3 along a, 2.5 along b and 1.7 along c). The plasmon is given for light polarised along a, where the crystal conducts best. That polarisation's ε₁ first rises through zero at 3.06 eV, but with an ε₂ of 3.9 that is too damped to count as a plasmon. With such a loss a zero counts only if its width is under a fifth of its energy, and this one's width is 0.65 eV. The lowest zero that is sharp, or has little loss, is the plasmon at 8.62 eV.", "For light polarised along a, the ε₂ of the transitions between bands is already over 1 at 0.3 eV, the lowest energy that is looked at, so no onset is given. A clear window, in which it stays under 1 just above the plasmon, is looked for only where the plasmon lies under 5 eV.", "At 633 nm, by axis, ε is −5.0 + 10i along a, −1.2 + 11i along b and 2.8 + 12i along c. Depending on the polarisation, it reflects 55% along a, 46% along b and 42% along c, a contrast of 13 points.", "The absorption of a small sphere of it in water has no strong, clear peak between 0.5 and 5 eV, but rises to 91 μm² per μm³ by 5 eV. The sphere's plasmon needs ε₁ near −3.5 and a small ε₂.", "From 4.18 eV to 4.90 eV, ε₁ is negative for one polarisation and positive for another, and that is the widest of several such stretches. But to count as hyperbolic it has to be larger in size than ε₂ in both, and no such range is 0.05 eV wide. Within that stretch it comes nearest at 4.52 eV, where ε is −1.2 + 5.5i along a, 0.52 + 5.8i along b and 1.0 + 4.9i along c."]}, "run_times": {"this_property": ["r²SCAN single point with independent-particle optics (10 atoms, 189 k-points, 189 bands, k·p interpolation between the k-points): 2.5 min on 4 vCPUs (AMD EPYC)."]}}